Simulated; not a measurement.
{"formula": "RbLuO2", "space_group": "R-3m", "property": "point defect", "of": {"defect": "F on O's site"}, "method": {"name": "r²SCAN supercell at one k-point, searched from several starting structures in PBEsol, corrected for its size, and set against HSE06's band edges", "program": "VASP 6.6.1, with our DFT code for the band edges and the permittivity, and pydefect 0.10.1 for the correction"}, "notes": ["Charges from +1 to −1 were calculated, in a supercell of 48 atoms whose images lie 9.6 Å apart. There, at one mean-value k-point, away from Γ, VASP relaxed nine defect structures with PBEsol, and then, with r²SCAN, the best at each charge that the defect held. A relaxation stops, often at its first step in the second functional, once it is predicted to gain under 4 meV more in the first or 8 meV in the second, and that gain is counted. One that runs out of steps may have up to 50 meV left. The size correction (after Kumagai and Oba) uses a static permittivity of 9.8 to 16.7 by axis.", "The remaining notes are on the crystal's structure and ground state.", "The gap in r²SCAN is typically 20 to 30% too narrow, by our tests."], "caution": "Some of these results are doubtful; see the notes after them.", "structure": {"cell": {"a": 3.4, "c": 19.464}, "sites": [["Rb", "3a", 0, 0, 0], ["Lu", "3b", 0, 0, 0.5], ["O", "6c", 0, 0, 0.2246]], "relaxed_in": "r²SCAN", "starting_structure": "a measured one from the Crystallography Open Database"}, "values": {"host_band_gap_eV": 5.02, "stable_charges": [1, 0], "further_charges_may_be_stable": true, "transition_levels": [{"charges": "+1/0", "above_valence_band_eV": 4.98, "below_conduction_band_eV": 0.04, "kind": "shallow donor"}], "formation_energy_with_fermi_level_at_valence_band_top_eV": {"+1": -2.24, "0": 2.74}, "formation_energy_with_fermi_level_in_mid_gap_eV": 0.27, "growth_for_these_energies": {"favours_the_defect": "most", "chemical_potentials_from_elements_at_0_K_eV": {"F": -5.74, "O": -4.27}, "in_equilibrium_with": ["elemental Rb", "solid Lu₂O₃ from the Materials Project", "solid RbF from the Materials Project"]}}, "ground_state": {"method": "r²SCAN", "program": "our DFT code", "energy_above_hull_meV_per_atom": 0, "magnetic_order": "none"}, "notes_on_the_results": {"notes": ["Aligned by the mean electrostatic potential, HSE06's valence-band top lies 0.94 eV below r²SCAN's, and its conduction-band bottom 0.29 eV above r²SCAN's, whose gap is 3.78 eV with the supercell's settings. Unless it is said below, a deep level stays put while those edges move, so its depth changes by that edge's shift.", "The level (+1/0) is shallow: no deeper state of its electron was found by a search that began in PBEsol, and a hydrogen-like model with a calculated band mass of 0.55 free-electron masses binds it by roughly 0.038 eV.", "At a charge of +1, it has 3 Lu at 2.44 Å and 3 Rb at 2.87 Å, where O had 3 Lu at 2.26 Å and 3 Rb at 2.89 Å.", "At a charge of −1 the extra electrons spread widely from each of the search's usual starting structures that settled in PBEsol, whose conduction band lies too low. So three distorted starting structures were relaxed again at a k-point where that band lies 0.33 eV higher. None gave a settled structure with those electrons localised in the gap. A DX centre isn't ruled out.", "F₂ and O₂ are taken as no richer than at 1000 K and 1 bar, and all else is at 0 K. With the Fermi level less than 2.24 eV above the valence-band top its energy is below zero, so it would form until it had pushed the Fermi level back.", "Only the nearest neighbours are listed, so longer bonds may be left out. HSE06 often makes so wide a gap too narrow, by a few tenths of an eV or, in the widest, by over 2 eV, so levels may lie further from one edge or both than is given, and one just inside the true gap may be missed. The edges' error also passes into the formation energies of charged states, and of those with a shallow or localised carrier.", "Another form of this crystal is 2 meV per atom lower, so this one may be unstable to a distortion that this supercell can't hold."], "on_the_method": {"known_error": "Twenty donors' levels were 0.15 eV from measured ones on average, but the seven deeper than 0.1 eV were 0.4 off and the worst 1.4; formation energies were 0.5 eV off for Schottky and Frenkel pairs, nearly all in halides, and a like calculation of neutral oxygen vacancies was 0.8 eV off."}}, "run_times": {"this_property": ["Our DFT code, r²SCAN single point (4 atoms, 196 k-points): 6 s on 4 vCPUs (Intel Xeon).", "Our DFT code, HSE06 single point with band energies (4 atoms, 100 k-points, bands at 1 k-point): 11 s on 16 vCPUs (Intel Xeon).", "Our DFT code, r²SCAN single point with band energies (4 atoms, 432 k-points, bands at 4 k-points): 5 s on 4 vCPUs (Intel Xeon).", "Our DFT code, r²SCAN DFPT Γ-point phonons, permittivity and Born charges with their ground state (4 atoms, 196 k-points, further k-points of its own for the field's response): 21 s on 4 vCPUs (AMD EPYC).", "pydefect, finite-size charge corrections, 8 runs: 1 to 2 s each on 4 vCPUs, summing to 13 s.", "Its runs, timed or not, include those on the perfect crystal, and any on an element, but not those behind its hull of competing phases."]}}